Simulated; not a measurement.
{"formula": "C12H30N2O14", "space_group": "P-1", "property": "orbital make-up of the electronic states", "method": {"name": "r²SCAN+rVV10, with Löwdin's projections of the states", "program": "our DFT code", "known_error": "In our tests on 61 crystals, our DFT code and VASP agreed within 0.05 eV on a centre and 1 point on a share nine times in ten, but another choice of orbitals often changes a share by 10 to 60% of itself, and typically moves a centre by 0.1 eV, or by 0.3 for an early metal's d and 0.7 for a metal's p."}, "notes": ["Our DFT code projects the states on free atoms' orbitals, made orthogonal by Löwdin's method, and our own script averages over energy, so counts and shares are approximate.", "A shell's centre is the mean energy of the middle 80% of its filled states, over all its element's atoms, and its marks are the means around their 10% and 90% points. Its count includes its share of the bonds, so a formally empty shell has one too.", "What a shell has below the lowest energy that is counted, as in the 2s bands of N, O and F, is left out, so its count can be short.", "Energies are from the valence-band top, and states are counted down to −12 eV. A shell may have gaps between its marks, so its centre is a mean and needn't be a level. Weight in a distant band can pull a mark far out, and the centre too.", "The shares of the highest filled and the lowest empty state are means over any states that are degenerate with them. Those within 0.3 eV can differ, since a flatter band nearby can outweigh that state.", "The rest of the states lies in shells that aren't named, such as most elements' outer s, or in no orbital, as between the atoms.", "The remaining notes are on the crystal's structure and ground state.", "In a crystal of molecules, the gap in r²SCAN+rVV10 was typically 35 to 45% narrower than by G₀W₀ in our tests."], "structure": {"cell": {"a": 7.291, "b": 7.565, "c": 9.474, "alpha": 73.29, "beta": 69.88, "gamma": 87.57}, "sites": [["C", "2i", 0.03, 0.1108, 0.2609], ["C", "2i", 0.0404, 0.726, 0.6798], ["C", "2i", 0.0763, 0.1314, 0.8084], ["C", "2i", 0.2507, 0.2019, 0.8306], ["C", "2i", 0.2556, 0.648, 0.4576], ["C", "2i", 0.4086, 0.726, 0.2988], ["H", "2i", 0.0548, 0.875, 0.0886], ["H", "2i", 0.0582, 0.0007, 0.3544], ["H", "2i", 0.0516, 0.2271, 0.7054], ["H", "2i", 0.0794, 0.3315, 0.3419], ["H", "2i", 0.0844, 0.6191, 0.7658], ["H", "2i", 0.1264, 0.6, 0.441], ["H", "2i", 0.1683, 0.1524, 0.1616], ["H", "2i", 0.2179, 0.3263, 0.8698], ["H", "2i", 0.2931, 0.0962, 0.9183], ["H", "2i", 0.308, 0.5294, 0.5289], ["H", "2i", 0.3108, 0.0148, 0.4735], ["H", "2i", 0.3664, 0.8567, 0.2344], ["H", "2i", 0.3743, 0.1611, 0.5399], ["H", "2i", 0.4243, 0.6277, 0.2311], ["H", "2i", 0.4888, 0.2495, 0.3079], ["O", "2i", 0.1144, 0.9547, 0.7846], ["O", "2i", 0.2024, 0.7869, 0.5359], ["O", "2i", 0.2687, 0.5725, 0.0365], ["O", "2i", 0.3462, 0.1462, 0.4495], ["O", "2i", 0.4113, 0.6458, 0.7844], ["O", "2i", 0.4094, 0.2444, 0.6838], ["O", "2i", 0.4684, 0.8178, 0.9176], ["N", "2i", 0.3816, 0.6818, 0.9205]], "relaxed_in": "r²SCAN+rVV10", "starting_structure": "a measured one from the Crystallography Open Database"}, "values": {"filled_shells": {"C 2p": {"electrons_per_atom": 2.8, "centre_eV": -4.99, "lower_mark_eV": -8.3, "upper_mark_eV": -2.1}, "H 1s": {"electrons_per_atom": 0.7, "centre_eV": -5.19, "lower_mark_eV": -9.9, "upper_mark_eV": -1.0}, "O 2p": {"electrons_per_atom": 4.5, "centre_eV": -3.76, "lower_mark_eV": -8.6, "upper_mark_eV": -0.6}, "N 2p": {"electrons_per_atom": 1.9, "centre_eV": -8.31, "lower_mark_eV": -10.0, "upper_mark_eV": -7.3}}, "shares_within_0.3_eV_of_the_valence_band_top_percent": {"O 2p": 72, "H 1s": 18, "C 2p": 8, "the rest": 2}, "shares_within_0.3_eV_of_the_conduction_band_bottom_percent": {"O 2p": 57, "N 2p": 38, "H 1s": 1, "C 2p": 1, "the rest": 4}, "shares_of_the_highest_filled_state_percent": {"O 2p": 73, "H 1s": 17, "C 2p": 8, "the rest": 2}, "shares_of_the_lowest_empty_state_percent": {"O 2p": 56, "N 2p": 37, "C 2p": 1, "H 1s": 1, "the rest": 5}}, "ground_state": {"method": "r²SCAN+rVV10", "program": "our DFT code", "energy_above_hull_meV_per_atom": 354, "magnetic_order": "none"}, "notes_on_the_results": {"notes": ["The remaining notes are on the crystal's structure and ground state.", "Its volume ends 7% smaller than in the measured structure from which it began. The calculation leaves out thermal and zero-point expansion."]}, "run_times": {"this_property": ["Our DFT code, r²SCAN+rVV10 single point with density of states (58 atoms, 48 k-points, 448-point k-mesh for the density of states): 98 s on 16 vCPUs (AMD EPYC)."]}}